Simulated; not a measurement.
{"formula": "CaMg14Co", "space_group": "P-6m2", "property": "magnetic ground state among collinear orders", "method": {"name": "r²SCAN", "program": "dft", "known_error": "On metals of V to Ni other than oxides and halides in our tests, it told rightly whether a magnet has a net moment or is an antiferromagnet in 82 of 96, made strong magnets' net moments 14% too large on average, and gave moments to 13 of 22 that have no magnetic order. Its competing phases and elements may have used any of our builds. Put on one zero, their energies agreed within 0.13 meV per atom in nine of ten, but about one magnetic run in fifty ended in another state."}, "notes": ["The moments are spins alone, and a site's is that within a sphere whose radius is about 0.4 of its atom's shortest bond.", "Moments that are too large can reverse the polarisation's sign, as they do in iron.", "r²SCAN puts the magnetic metals Cr, Fe and Co too low in energy beside many of their compounds, so one that has been made can seem unstable, most of all where that element is among its competing phases.", "In our tests r²SCAN made most magnetic metals' net moments too large, a few by over half. A weak moment can be several times too large, and even a large one may not be real."], "caution": "Some of these results are doubtful; see the notes after them.", "structure": {"cell": {"a": 6.409, "c": 10.205}, "sites": [["Ca", "1a", 0, 0, 0], ["Mg", "2h", "1/3", "2/3", 0.2399], ["Mg", "3j", 0.5056, 0.4944, 0], ["Mg", "3k", 0.4959, 0.5041, 0.5], ["Mg", "6n", 0.8371, 0.1629, 0.2694], ["Co", "1b", 0, 0, 0.5]], "relaxed_in": "r²SCAN", "starting_structure": "a calculated one from the Alexandria database"}, "values": {"magnetic_order": "ferromagnetic", "kind_of_order_is_decided_in_this_method": false, "net_moment_μB_per_formula_unit": 1.63, "magnetisation_T": 0.052, "site_moments_μB": {"Co": 1.93}, "spin_polarisation_at_fermi_level_percent": -5, "list_of_orders_from_another_structure_or_filling": [{"order": "spins opposed in 2/3 of the Co–Co pairs at 6.41 Å and all at 10.16 Å", "energy_meV_per_magnetic_atom": -127}, {"order": "spins opposed in 2/3 of the Co–Co pairs at 6.41 Å and none at 10.16 Å", "energy_meV_per_magnetic_atom": -126}, {"order": "spins opposed in none of the Co–Co pairs at 6.41 Å and all at 10.16 Å", "energy_meV_per_magnetic_atom": -6.7}, {"order": "parallel spins", "energy_meV_per_magnetic_atom": 0}]}, "ground_state": {"method": "r²SCAN", "program": "dft", "energy_above_hull_meV_per_atom": 108}, "notes_on_the_results": {"notes": ["By their coarse meshes of k-points, the list's energies can be several meV off.", "The polarisation is averaged over about 0.1 eV, and is negative since it favours the minority spin.", "Another structure of this formula, one from the Materials Project in space group Amm2, lies 5 meV per atom below the crystal.", "The magnetic order is undecided, since an order that lay near or below parallel spins in rougher runs has no final run on this structure. The values are for the lowest that has one.", "This is the lowest state found from five collinear starts. The list's distances and energies, per Co, are from rougher runs with fewer k-points, on the structure to which parallel spins first relaxed. With the two compared states relaxed and with the full k-points, the best other state lies 14.2 meV per Co higher. The list leaves out the state without moments, which lies at +484.", "Parallel spins gain 124 meV per Co by a distortion that changes the crystal's symmetry, to which an opposed order led.", "A distortion to a lower symmetry strains the crystal by up to 0.5% and shifts atoms by up to 0.03 Å, which is averaged out in the structure that is given.", "Another order, which lay 6.7 meV per Co below parallel spins in the rougher runs, has no final run on this state's structure. So their lead may be smaller.", "The list is from before parallel spins gained 124 meV per Co, so its differences hold much of that gain, and aren't couplings of the spins."]}}